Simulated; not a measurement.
{"material": "amorphous W₅₀Ir₄₀Ta₁₀", "nominal_atomic_percent": {"Ir": 40.0, "Ta": 10.0, "W": 50.0}, "how_its_cells_were_made": "The learned potential PET-MAD-S 1.6 cooled 6 melts of about 100 atoms (starting temperature 2900 to 3400 K) at 24 to 220 K/ps, with its pressure corrected to DFT's, to 45% of their starting temperature, and then to 300 K in a few ps. VASP, in r²SCAN at one k-point, without spin, then relaxed each glass's atoms and volume at 0 K. So fast a quench leaves more disorder than a real glass has, and the composition may really crystallise or unmix.", "cell": "Number 1 of 5. One cell's values scatter about the glass's.", "atoms_in_the_cell": {"Ir": 40, "Ta": 10, "W": 50}, "structure": {"method": "A learned potential's quench, relaxed in r²SCAN by VASP.", "cubic_cell_side_angstrom": 11.683, "positions_angstrom": {"Ir": [[2.47, 6.94, 3.41], [1.84, 8.8, 10.73], [7.06, 2.22, 5.75], [0.75, 2.63, 2.57], [8.16, 8.26, 8.26], [4.7, 7.76, 8.07], [7.52, 2.11, 1.98], [4.24, 5.18, 8.23], [10.84, 8.79, 10.64], [9.02, 5.82, 8.72], [5.94, 10.79, 5.04], [2.09, 8.93, 5.2], [0.71, 6.43, 10.16], [6.94, 6.4, 4.93], [1.33, 11.54, 6.05], [11.02, 4.59, 5.53], [0.59, 4.65, 0.55], [6.77, 8.73, 0.91], [4.68, 8.55, 4.05], [0.25, 9.81, 1.18], [9.22, 2.1, 11.52], [5.77, 10.58, 10.98], [5.25, 10.66, 2.3], [2.66, 1.45, 10.35], [6.18, 7.89, 10.16], [10.23, 6.31, 1.58], [10.23, 2.5, 6.97], [9.16, 5.05, 3.64], [6.79, 4.0, 3.73], [9.52, 6.84, 6.35], [1.02, 0.65, 0.8], [8.25, 9.74, 10.54], [3.22, 10.82, 0.36], [8.03, 0.3, 3.99], [3.17, 2.04, 5.38], [8.58, 10.05, 6.17], [3.52, 2.69, 7.99], [3.18, 5.53, 1.15], [6.69, 2.75, 11.1], [10.39, 0.95, 9.16]], "Ta": [[5.02, 1.12, 0.6], [0.05, 2.43, 10.87], [1.09, 7.24, 0.95], [5.03, 4.07, 5.78], [0.48, 5.24, 3.28], [3.59, 6.66, 10.36], [0.93, 1.91, 7.91], [9.51, 8.75, 1.26], [7.78, 11.31, 1.27], [6.48, 10.35, 8.28]], "W": [[2.97, 11.6, 8.1], [10.43, 0.31, 5.38], [11.16, 9.39, 5.75], [3.48, 11.26, 4.57], [6.5, 8.47, 6.16], [5.14, 1.04, 9.44], [10.23, 1.01, 2.3], [3.11, 1.08, 2.53], [2.11, 7.02, 8.0], [3.83, 9.69, 9.59], [0.18, 8.33, 3.34], [4.35, 3.76, 10.5], [8.3, 0.68, 7.31], [10.21, 11.32, 11.49], [6.38, 3.14, 8.21], [10.06, 10.23, 8.49], [4.92, 5.83, 3.22], [4.15, 8.25, 1.17], [1.1, 9.52, 7.9], [0.59, 6.84, 5.93], [2.55, 9.67, 2.61], [0.73, 11.44, 3.43], [8.87, 3.21, 9.06], [10.18, 3.58, 1.78], [7.71, 0.61, 9.91], [5.13, 3.58, 1.74], [0.62, 2.42, 5.06], [5.49, 1.57, 3.72], [9.34, 2.57, 4.38], [8.33, 4.41, 6.27], [0.87, 11.19, 10.03], [9.47, 7.65, 4.03], [10.04, 4.86, 10.87], [7.43, 6.72, 2.36], [4.01, 9.67, 6.66], [11.34, 4.78, 8.08], [8.47, 6.98, 11.07], [7.34, 9.2, 3.47], [5.13, 0.9, 6.82], [2.63, 3.0, 0.75], [3.78, 6.58, 5.74], [3.14, 3.9, 3.56], [9.91, 10.3, 3.4], [2.06, 4.5, 6.45], [1.82, 4.21, 9.5], [6.77, 5.12, 9.97], [6.63, 6.06, 7.53], [5.69, 6.16, 0.46], [7.92, 4.57, 0.96], [10.95, 7.65, 8.32]]}}, "density": {"method": "The volume that VASP's r²SCAN gave after the learned potential's quench.", "known_error": "Against 31 measured amorphous metals it was 3% high on average, and its root-mean-square error in a change was 9%.", "g_per_cm3": 19.5}, "resistivity": {"method": "Calculated by the Kubo–Greenwood formula, in r²SCAN without spin, by our plane-wave PAW DFT code, at 500 eV on a shifted 3×3×3 mesh. The formula's delta function is broadened to a half-width of 0.1 eV at 1/e of its height. The conductivity is averaged over the axes. The structure is VASP's relaxed one, with no thermal motion, so the temperature enters only by the Fermi function. Spin–orbit coupling, localisation beyond the cell, and a real sample's impurities, voids and surfaces are left out.", "known_error": "It narrowly missed our bar on 93 measured amorphous metals with under 40% of Mn, Fe and Co. It was about 10% low on average, and the root-mean-square error of the logarithm was 26% (32% among films), against 53% for one constant. By a split made afterwards, the 71 that are based on transition metals give 21% against 28%, with 83% of clearly different pairs in the right order, where our bar is 85%. All ten that measure over 300 µΩ cm came out at 0.4 to 0.7 of that. Only one of the 93 held nitrogen, and none was a boride or phosphide of an early transition metal.", "cautions": ["Some of these results are doubtful; see the notes after them."], "at_300_k_microohm_cm": 155.0, "at_other_broadenings_microohm_cm": {"0.05 eV": 172.0, "0.2 eV": 147.0, "0.4 eV": 141.0}, "notes_on_the_results": {"cautions": ["In this cell, the program found no broadening at which the conductivity is level at 300 K.", "Among the checked alloys that were calculated at 100 to 200 µΩ cm, one constant did as well as this method (22%), so a small difference from another such alloy may not be real."]}}, "density_of_states": {"method": "Our sums over the same levels, in r²SCAN without spin, by our plane-wave PAW DFT code, each broadened by exp(−x²/s²) with s = 0.15 eV, and counting both spins.", "known_error": "It wasn't checked against measurements. A measured Sommerfeld coefficient is larger than the bare one, by the electrons' coupling to vibrations and spins.", "at_the_fermi_level_per_ev_and_atom": 0.68}, "run_times": ["r²SCAN ground state and Kubo–Greenwood sums in our DFT code (100 atoms): 423 s on 16 vCPUs (AMD EPYC)."]}